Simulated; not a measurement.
{"formula": "SrGeV2O8", "space_group": "C2/c", "property": "electronic permittivity and Born charges", "method": {"name": "HSE06 perturbation theory, with the ions held, on the structure from r²SCAN", "program": "dft", "known_error": "In our tests of HSE06 on 19 crystals without moments, the electronic permittivity was typically 2% from the measured one, and at worst 35% too low."}, "notes": ["The indices and the reflectance, at normal incidence, hold well below the gap and above the vibrations, and the polarisability is by Clausius and Mossotti's relation. A single permittivity is a mean over directions, and the single index and the reflectance follow from the mean electronic permittivity. The principal indices are listed lowest first, and the birefringence is their spread.", "Tensors have x along a and y in the plane of a and b, and a Born tensor is that of the atom at its site's listed position, with a row for each direction of the field. An element's sites are numbered in the structure's order.", "The structure's stability wasn't tested in HSE06.", "The remaining notes are on the crystal's structure and ground state.", "In our tests on thirteen oxides of pentavalent V, the gap in r²SCAN was from 13% narrower than the measured one to 30% wider, and more often wider."], "structure": {"cell": {"a": 16.304, "b": 5.492, "c": 8.427, "beta": 119.12}, "sites": [["Sr", "4e", 0, 0.669, 0.25], ["Ge", "4c", 0.25, 0.25, 0], ["V", "8f", 0.1469, 0.2305, 0.2655], ["O", "8f", 0.0405, 0.28, 0.0954], ["O", "8f", 0.1444, 0.0536, 0.8613], ["O", "8f", 0.1686, 0.4755, 0.414], ["O", "8f", 0.2274, 0.225, 0.1954]], "relaxed_in": "r²SCAN", "starting_structure": "a guess, made by putting other elements into another crystal's structure, and relaxing or resizing it with learned potentials"}, "values": {"electronic_permittivity": 3.45, "refractive_index": 1.86, "principal_refractive_indices": [1.826, 1.848, 1.899], "birefringence": 0.074, "reflectance_below_the_gap": 0.09, "electronic_polarisability_Å3_per_formula_unit": 17.7, "electronic_permittivity_tensor": [[3.39, 0, -0.04], [0, 3.61, 0], [-0.04, 0, 3.36]], "born_charges_e": [{"site": "Sr", "mean": 2.66, "tensor": [[2.96, 0, 0.51], [0, 2.6, 0], [-0.1, 0, 2.41]]}, {"site": "Ge", "mean": 5.15, "tensor": [[4.29, 0.16, -1.91], [0.19, 5.9, 0.57], [0.76, -0.62, 5.26]]}, {"site": "V", "mean": 3.87, "tensor": [[3.83, -0.08, 0.31], [-0.02, 4.16, 0.09], [-0.36, -0.18, 3.61]]}, {"site": "O1", "mean": -1.59, "tensor": [[-1.77, 0.44, -1.15], [0.28, -0.9, 0.22], [-0.79, 0.33, -2.1]]}, {"site": "O2", "mean": -2.14, "tensor": [[-1.33, 0.3, 0.11], [0.31, -3.41, -1.11], [-0.18, -1.06, -1.68]]}, {"site": "O3", "mean": -2.11, "tensor": [[-1.24, 0.05, 0.04], [0.07, -3.1, -1.23], [-0.23, -1.37, -2.0]]}, {"site": "O4", "mean": -1.92, "tensor": [[-3.11, -0.04, 1.38], [0.05, -1.0, -0.11], [1.23, 0.09, -1.67]]}]}, "ground_state": {"method": "r²SCAN", "program": "dft", "energy_above_hull_meV_per_atom": 0, "magnetic_order": "none"}, "run_times": {"this_property": ["HSE06 single point (24 atoms, 9 k-points): 9 s on 16 vCPUs (Intel Xeon).", "HSE06 DFPT permittivity and Born charges with their ground state (24 atoms, 9 k-points, further k-points of its own for the field's response): 88 s on 16 vCPUs (Intel Xeon).", "Together these used 26 vCPU-minutes."]}}